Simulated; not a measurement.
{"formula": "MnRhSbO6", "space_group": "C2/c", "property": "Bader charges", "method": {"name": "r²SCAN+U (U = 1.7 eV on Mn), with Bader's analysis of the density", "program": "our DFT code", "known_error": "In our tests on over 100 crystals, our DFT code's and VASP's mean charges of an element differed by 0.01 e in the median, and by about 0.3 e at most, in perchlorates, where our DFT code's match a calculation with all the electrons."}, "notes": ["A Bader charge is not an oxidation state: in a salt it's usually smaller, and in an alloy it also counts how the atoms share the space.", "Our own script averages the atoms' charges, and gives any maximum of the density on a bond between two like atoms of a non-metal or metalloid to those atoms.", "Electrons between the atoms, as in an electride, count as an atom's unless the density has a maximum there.", "The values leave out spin–orbit coupling.", "The remaining notes are on the crystal's structure and ground state.", "The magnetic orders were compared without spin–orbit coupling, which is strong on Rh, and can change which is lowest.", "r²SCAN+U can choose the wrong magnetic order, or give one to a crystal that really has none.", "With a U, an order of the d orbitals can distort a crystal far more than it really does."], "caution": "The crystal's structure or ground state is in some doubt; see the notes after the results.", "values": {"mean_charges_e": {"Mn": 1.89, "Rh": 1.63, "Sb": 3.03, "O": -1.09}, "mean_basin_volumes_Å3": {"Mn": 8.4, "Rh": 10.7, "Sb": 9.0, "O": 11.7}}, "structure": {"cell": {"a": 5.192, "b": 8.691, "c": 8.707, "beta": 93.17}, "sites": [["Mn", "4a", 0, 0, 0], ["Rh", "4e", 0, 0.3314, 0.25], ["Sb", "4e", 0, 0.6656, 0.25], ["O", "8f", 0.1454, 0.4968, 0.1293], ["O", "8f", 0.163, 0.167, 0.1263], ["O", "8f", 0.1647, 0.1719, 0.6273]], "relaxed_in": "r²SCAN+U (U = 1.7 eV on Mn)", "starting_structure": "a calculated one from the Alexandria database"}, "ground_state": {"method": "r²SCAN+U", "program": "our DFT code", "energy_above_hull_meV_per_atom": 131, "magnetic_order": "ferrimagnetic"}, "notes_on_the_results": {"notes": ["The remaining notes are on the crystal's structure and ground state.", "The crystal comes out as a metal with its U, which suits insulators: a U favours moments, and an order of charges or orbitals that would open a gap can be missed.", "r²SCAN+U can leave a compound of trivalent Mn without a gap, and in another magnetic order, where the real one is an insulating antiferromagnet.", "The search for its ground state included starts in which octahedra of Mn had been given a Jahn–Teller distortion. Other distortions weren't searched for, so the crystal may be unstable against one.", "Its competing phases had fewer starts in their searches, so one with Mn may have a lower state too, which would raise the energy above the hull."]}, "run_times": {"this_property": ["Our DFT code, r²SCAN+U single point with Bader charges (18 atoms, 600 k-points, spin-polarised): 86 s on 16 vCPUs (Intel Xeon)."]}}